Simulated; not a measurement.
{"series": "Al in place of the oxide's cation, in a stack of amorphous HfO₂ and amorphous SiO₂ between TiN(001) electrodes with 1.7 more O per nm², by its depth", "what_changes": "its depth", "about": "These values are gathered from the members' own records, and the series may have further members that aren't given here. A pair of members is compared in the methods that have both. The methods disagree on it if two put it in opposite orders, each by more than any stated margin, and it's otherwise too close to tell if one is within that margin. Signs are counted likewise. A percentage is null where the mean size is within the margin. Agreement between methods doesn't show that they're right.", "quantities": [{"quantity": "the formation energy at the electrode's Fermi level, with atoms from their elements, in eV"}, {"quantity": "the shift of the electron barrier at the nearer interface, in eV", "methods_and_checks": ["Plane-wave PAW DFT, with waves that fade out about a cutoff of 510 eV and end at 561, a shifted 2×2×1 k-mesh and 0.2 eV of Gaussian smearing, extrapolated to none. The meta-GGA r²SCAN relaxed all the atoms, and so did the screened hybrid HSE06 for a defect that was put over 3.5 Å into the oxide. The other values, with the meta-GGA LAK's and the GGA PBEsol's, are single points on r²SCAN's structures. Each functional's last run had a search for lower electronic states, and a free spin unless a note says otherwise. A hybrid gives the oxide the widest gap of these, and is the least suited to the metal. Against 10 measured barriers for electrons, in stacks with stoichiometric interfaces, HSE06 was 1.34 eV off on average (42% of their size), mostly too low. That failed our check, as it did no better between like cases than predicting no change. Against 8 measured barriers for electrons, in stacks with oxidised interfaces, HSE06 was 0.80 eV off on average (25% of their size), mostly too low. That failed our check, as it did no better between like cases than predicting no change. A defect's shift of the barrier had the measured sign in 9 of 9 cases in HSE06, as a median over sites, though 7 of those medians were under 0.1 eV. No formation energy or size of a shift was checked. The members also differ in their sites' own bonding. The cell is neutral, so any charge on the defect comes from the electrodes, whose Fermi level sets it. Every value is for this cell's 8.6 × 10¹³ defects per cm², with no correction to a lone defect. Inside the oxide that density favours smaller charges, lowers a positive defect's levels and raises a negative one's. No value has vibrations or temperature. The clean stack has fields of its own, which a charged defect feels: its bands fall towards the boundary between the oxides from both sides, by about 1.2 eV through the SiO₂. "], "members": [{"member": "2.4 Å from the electrode's outer plane at interface 1, where Hf140 had six O and one N", "HSE06": 0.23, "LAK": 0.22, "r²SCAN": 0.21, "PBEsol": 0.18}, {"member": "2.9 Å from the electrode's outer plane at interface 2, where Si251 had four O", "HSE06": 0.5, "LAK": 0.47, "r²SCAN": 0.47, "PBEsol": 0.43}], "agreement": {"margin": 0.02, "all methods": {"on_each_member's_sign": {"agree": 2, "disagree": 0}, "on_each_pair's_order": {"agree": 1, "disagree": 0}}, "LAK against HSE06": {"on_each_member's_sign": {"agree": 2, "disagree": 0}, "on_each_pair's_order": {"agree": 1, "disagree": 0}, "mean_difference": -0.02, "mean_absolute_difference_as_percent_of_the_mean_size": 5.5, "mean_absolute_difference_in_changes_between_members_as_percent_of_their_mean_size": 7.4}, "r²SCAN against HSE06": {"on_each_member's_sign": {"agree": 2, "disagree": 0}, "on_each_pair's_order": {"agree": 1, "disagree": 0}, "mean_difference": -0.025, "mean_absolute_difference_as_percent_of_the_mean_size": 6.8, "mean_absolute_difference_in_changes_between_members_as_percent_of_their_mean_size": 3.7}, "PBEsol against HSE06": {"on_each_member's_sign": {"agree": 2, "disagree": 0}, "on_each_pair's_order": {"agree": 1, "disagree": 0}, "mean_difference": -0.06, "mean_absolute_difference_as_percent_of_the_mean_size": 16.4, "mean_absolute_difference_in_changes_between_members_as_percent_of_their_mean_size": 7.4}}}]}